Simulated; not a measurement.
{"formula": "Y5Ag", "space_group": "C2/m", "property": "orbital make-up of the electronic states", "method": {"name": "r²SCAN, with Löwdin's projections of the states", "program": "our DFT code", "known_error": "In our tests on 61 crystals, our DFT code and VASP agreed within 0.05 eV on a centre and 1 point on a share nine times in ten, but another choice of orbitals often changes a share by 10 to 60% of itself, and typically moves a centre by 0.1 eV, or by 0.3 for an early metal's d and 0.7 for a metal's p."}, "notes": ["Our DFT code projects the states on free atoms' orbitals, made orthogonal by Löwdin's method, and our own script averages over energy, so counts and shares are approximate.", "A shell's centre is the mean energy of the middle 80% of its filled states, over all its element's atoms, and its marks are the means around their 10% and 90% points. Its count includes its share of the bonds, so a formally empty shell has one too.", "Energies are from the Fermi level, and states are counted down to −12 eV, or −17 for Y 4d. A shell may have gaps between its marks, so its centre is a mean and needn't be a level. Weight in a distant band can pull a mark far out, and the centre too.", "Densities of states are of both spins, and are converged to about 5%, except beside narrow peaks and in dips. Those at the Fermi level are averaged over about 0.1 eV, so beside a steep edge they take in its tail.", "The rest of the states lies in shells that aren't named, such as most elements' outer s, or in no orbital, as between the atoms. Most metals' empty p shells aren't projected on, so their neighbours' counts and shares take in part of that weight.", "The d shell of Y is wide enough to take in part of the neighbours' states, so its weight in the filled states and at the Fermi level can be too high.", "The remaining notes are on the crystal's structure and ground state.", "r²SCAN can give a metal moments that are too large, or that the real one lacks, and can choose the wrong order."], "caution": "The crystal's structure or ground state is in some doubt; see the notes after the results.", "structure": {"cell": {"a": 12.352, "b": 3.698, "c": 8.66, "beta": 112.72}, "sites": [["Y", "2a", 0, 0, 0], ["Y", "4i", 0.3283, 0, 0.1999], ["Y", "4i", 0.3609, 0, 0.6365], ["Ag", "2c", 0, 0, 0.5]], "relaxed_in": "r²SCAN", "starting_structure": "a calculated one from the Alexandria database"}, "values": {"filled_shells": {"Y 4d": {"electrons_per_atom": 2.1, "centre_eV": -1.0, "lower_mark_eV": -2.8, "upper_mark_eV": -0.2}, "Ag 4d": {"electrons_per_atom": 9.7, "centre_eV": -5.15, "lower_mark_eV": -5.3, "upper_mark_eV": -4.9}}, "states_at_the_fermi_level_per_eV_per_atom": 0.94, "mean_states_per_eV_per_atom_in_ranges_from_the_fermi_level": {"−1.5 to 0 eV": 1.03, "−0.3 to 0 eV": 1.03, "0 to 0.3 eV": 1.05, "0 to 1.5 eV": 1.21}, "shares_at_the_fermi_level_percent": {"Y 4d": 84, "Ag 4d": 2, "the rest": 15}, "states_at_the_fermi_level_per_eV_per_atom_of_its_element": {"Y 4d": 0.94, "Ag 4d": 0.086}}, "ground_state": {"method": "r²SCAN", "program": "our DFT code", "energy_above_hull_meV_per_atom": 61, "magnetic_order": "ferromagnetic"}, "notes_on_the_results": {"notes": ["Within 1.5 eV of the Fermi level the density of states, per eV and atom and averaged over about 0.1 eV, is highest (1.47) at +0.90 eV. Within 1.5 eV of the Fermi level it is lowest (0.73) at the lower end of that range.", "The remaining notes are on the crystal's structure and ground state.", "Another structure of this formula, one from Alexandria in space group P4/mmm, lies 12 meV per atom below the crystal."]}, "run_times": {"this_property": ["Our DFT code, r²SCAN single point with density of states (6 atoms, 500 k-points, 3,249-point k-mesh for the density of states, spin-polarised): 1.7 min on 16 vCPUs (AMD EPYC)."]}}